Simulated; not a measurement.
{"property": "adsorption energy", "adsorbate": "CO", "adsorbate_name": "carbon monoxide", "adsorbate_formula": "CO", "surface": "bare wurtzite ZnO(10-10)", "series": ["Adsorption of light diatomic gases on bare wurtzite ZnO(10-10), changing the molecule", "Adsorption of CO on the bare nonpolar faces of hexagonal semiconductors, changing the compound", "Adsorption of CO on bare oxides, changing the oxide", "Adsorption of CO on wurtzite ZnO(10-10), changing how the surface is ended"], "definition": "The energy of the slab with one adsorbate, less those of the relaxed clean slab and the free adsorbate, so that a negative one means binding. It has no zero-point, thermal or spin–orbit term.", "method": "Plane-wave PAW DFT, with a dipole correction and Gaussian smearing of 0.01 eV, extrapolated to none. r²SCAN+rVV10 relaxed the slabs at a cutoff of 570 eV with the Γ point. rev-vdW-DF2, RPBE-D3, HSE06-D3 and ωB97M-V are self-consistent single points on those structures, at 510 eV (570 for ωB97M-V). D3 is the dftd3 library's, with zero damping for RPBE and Becke–Johnson damping for HSE06. The free adsorbate is in a box, at Γ. The DFT code's cutoffs are the middle of a smooth edge, and its single points have its search for lower electronic states. The slab's runs have no spin, and that with the adsorbate was tested for a magnetic state.", "slab": "The slab was cut from the bulk crystal, with 4 bilayers, of which the lowest 2 are held. Its back is bare and relaxed. Its cell has 64 Zn and 64 O, and one adsorbate on one side, which is 0.75 per nm².", "search": "The learned potential PET-MAD with D3 proposed poses from 80 starts and 24 further moves. DFT took a few steps in 10 trials, and went on to relax 5. The search was for the whole molecule, and didn't look for its reactions, whose products may lie much lower. Starts were put in contact, so a barrier may lie between the gas and a structure here.", "known_errors": "Against 25 measured energies of small molecules on bare MgO, TiO₂ and ZnO, r²SCAN+rVV10 passed our check. It missed them by 0.12 eV on average (20% of their mean), always binding too strongly, and changes between like cases by 0.08 eV (23%). The other methods' errors in the energies were 9% in rev-vdW-DF2, 17% in RPBE-D3, 24% in HSE06-D3 and 19% in ωB97M-V. In 76 adsorptions of molecules on silicon and, less often, its oxide and nitride, mostly weak ones, the mean differences from our values corrected to CCSD(T) were 8% (0.05 eV) for r²SCAN+rVV10, 10% for rev-vdW-DF2, 12% for ωB97M-V, 15% for RPBE-D3 and 17% for HSE06-D3. In 70 random cases, two searches that were at least as thorough as this one differed by over 0.05 eV in five (by up to 1.2 eV, or about 50%), and in a sixth only one of them found a minimum with the molecule whole. So a lower structure is missed in a few per cent or more. In 25 cases, 1.3 to 2 times the area moved the energy by 0.02 eV on average (1%), and 0.19 at most. In 27 cases on nine crystalline faces, a slab half as thick again moved it by 0.01 eV on average (1%) and 0.08 at most, but on rutile TiO₂(110) the thickness moved it by up to 0.3 eV (12%).", "adsorption_energy_eV": {"r²SCAN+rVV10": -0.67, "rev-vdW-DF2": -0.57, "RPBE-D3": -0.53, "HSE06-D3": -0.55, "ωB97M-V": -0.5}, "agreement": "The 5 functionals agree on the sign. They span 0.17 eV, or 25% of r²SCAN+rVV10's value.", "log10_of_the_desorption_rate_per_s": {"about": "Only an estimate, which takes the binding energy for the barrier. Its prefactor of 1e15 per second is assumed, and could be off by two or three powers of ten. Each 0.1 eV of error in the energy is about another, and r²SCAN+rVV10 mostly binds too strongly, so the true rate is probably higher, and may lie outside the range. A reaction may come first.", "150 °C": {"r²SCAN+rVV10": 7, "range_over_the_functionals": [7, 9]}, "300 °C": {"r²SCAN+rVV10": 9, "range_over_the_functionals": [9, 11]}}, "in_r²SCAN+rVV10": {"geometry": {"about": "A bond here is a distance within 0.4 Å of the sum of two covalent radii, or 0.3 Å with H.", "binding": "Its C is bonded to 1 Zn of the surface.", "bonds_to_the_surface": {"adsorbate C to surface Zn (which had bonds to 3 O)": {"ang": [2.1], "bond_index_ICOBI": [0.24]}}, "height_of_its_lowest_C_over_the_outermost_O_ang": 1.67, "its_most_changed_bonds_free_and_adsorbed_ang": {"C–O": [[1.126, 1.124]]}, "largest_move_in_the_slab_but_for_H_ang": {"Zn": 0.34}, "shortest_distance_to_its_periodic_images_ang": 9.94}, "parts_of_the_energy_eV": {"straining_the_slab": 0.18, "straining_the_adsorbate": 0.0, "joining_the_two_in_those_shapes": -0.85}, "rVV10's_term_within_the_whole_eV": -0.12, "bader_charges_e": {"net_on_the_adsorbate's_atoms": 0.03, "at_its_closest_bonds_before_and_after": {"adsorbate C": [1.21, 1.18], "surface Zn (which had bonds to 3 O)": [1.25, 1.28]}}, "dipole_of_the_free_adsorbate_debye": 0.18, "shift_of_the_vacuum_level_on_adsorption_eV": -0.27, "vibrations": {"about": "Harmonic and unscaled. The slab is fixed but for atoms bonded to the adsorbate (unless 6.5 or more times as heavy as their partner), so some modes are partly the slab's. The zero-point change is with all of it fixed. The adsorbed list has only modes with over 12% of their kinetic energy on the adsorbate. Modes against the surface are rough, and those under 100 cm⁻¹ aren't listed.", "free_per_cm": [2196], "adsorbed_per_cm": [2207, 279, 251, 250, 213, 205, 144], "change_of_zero_point_energy_on_adsorption_eV": 0.05}, "other_relaxed_structures": [{"binding": "Its C is bonded to 1 O and 2 Zn of the surface; its O is bonded to 1 Zn of the surface. Within the slab 2 Zn–O bonds opened.", "closest_bonds": ["adsorbate C to surface O (which had bonds to 3 Zn), 1.29 Å", "adsorbate O to surface Zn (which had bonds to 3 O), 2.04 Å"], "energy_from_the_same_zero_eV": -0.61}, {"binding": "Its C is bonded to 1 O and 1 Zn of the surface. Within the slab 1 Zn–O bond opened.", "closest_bonds": ["adsorbate C to surface O (which had bonds to 3 Zn), 1.40 Å", "adsorbate C to surface Zn (which had bonds to 3 O), 1.98 Å"], "energy_from_the_same_zero_eV": -0.53}, {"binding": "Its O is near enough to the surface's Zn for a long or partial bond.", "closest_bonds": ["adsorbate O to surface Zn (which had bonds to 3 O), 2.42 Å"], "energy_from_the_same_zero_eV": -0.28}], "structure": {"about": "In Å, from the slab's nearest atom, with z along the outward normal.", "cell_ang": [[12.903, 0.0, 0.0], [0.0, 10.392, 0.0], [0.0, 0.0, 26.0]], "adsorbate": ["C 0.00 -1.22 1.72", "O 0.00 -1.72 2.72"], "nearest_atoms_of_the_slab": ["Zn 0.00 0.00 0.00", "O 0.00 -3.18 0.06", "O 1.61 -0.66 -0.92", "O -1.61 -0.66 -0.92", "Zn 1.63 -2.62 -0.82", "Zn -1.63 -2.62 -0.82", "O 0.00 1.87 0.05", "Zn 3.22 0.17 -0.33", "Zn -3.22 0.17 -0.33", "O 3.21 -3.25 0.05"]}}, "orbital_levels_from_the_vacuum_eV": {"about": "A thin slab's edges differ from a thick crystal's, and may be those of either face. An empty level within 1.2 eV of the vacuum is left out.", "r²SCAN+rVV10": {"clean_slab_over_the_whole_zone": {"highest_filled": -5.9, "lowest_empty": -4.64}, "free_adsorbate": {"highest_filled": -9.43, "lowest_empty": -1.61}, "with_the_adsorbate_on_the_mesh": {"highest_filled": -5.64, "lowest_empty": -4.35, "shares_of_those_on_the_adsorbate": [0.0, 0.0]}}, "HSE06": {"clean_slab_over_the_whole_zone": {"highest_filled": -6.7, "lowest_empty": -4.16}, "free_adsorbate": {"highest_filled": -10.32}, "with_the_adsorbate_on_the_mesh": {"highest_filled": -6.44, "lowest_empty": -3.86, "shares_of_those_on_the_adsorbate": [0.0, 0.0]}}}, "runs_below": "They are those on the slab with its adsorbate, and any that ran out of memory. The references' had like inputs, and are left out with their warnings. The first steps were stopped after six on purpose, which the DFT code can call a failure.", "run_times": ["search for poses with the learned potential PET-MAD-S 1.6.0 and D3 (130 atoms): 498 s on 16 vCPUs (Intel Xeon).", "r²SCAN+rVV10 first steps from several poses in the DFT code, 3 runs (130 atoms): 220 to 291 s each on 8 vCPUs (AMD EPYC).", "r²SCAN+rVV10 relaxation, 3 runs (130 atoms): 47 to 357 s each on 8 vCPUs (AMD EPYC, Intel Xeon).", "r²SCAN+rVV10 forces at displaced structures, for vibrations, in the DFT code (130 atoms): 522 s on 8 vCPUs (AMD EPYC).", "r²SCAN+rVV10 single point, 4 runs (130 atoms): 95 to 183 s each on 8 vCPUs (AMD EPYC).", "rev-vdW-DF2 and RPBE single points (130 atoms): 38 s on 8 vCPUs (AMD EPYC).", "HSE06 single point (130 atoms): 12 s on one H200.", "ωB97M-V single point (130 atoms): 21 s on one H200."]}